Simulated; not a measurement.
{"formula": "Hg2BeTe3", "space_group": "Cmc2_1", "property": "electronic permittivity and Born charges", "method": {"name": "HSE06 perturbation theory, with the ions held, on the structure from r²SCAN+rVV10", "program": "dft", "known_error": "In our tests of HSE06 on 19 crystals without moments, the electronic permittivity was typically 2% from the measured one, and at worst 35% too low."}, "notes": ["The indices and the reflectance, at normal incidence, hold well below the gap and above the vibrations, and the polarisability is by Clausius and Mossotti's relation. A single permittivity is a mean over directions, and the single index and the reflectance follow from the mean electronic permittivity. The principal indices are listed lowest first, and the birefringence is their spread.", "Tensors have x along a and y in the plane of a and b, and a Born tensor is that of the atom at its site's listed position, with a row for each direction of the field. An element's sites are numbered in the structure's order.", "The structure's stability wasn't tested in HSE06.", "The values leave out spin–orbit coupling.", "The remaining notes are on the crystal's structure and ground state.", "Without spin–orbit coupling, a narrow gap in r²SCAN+rVV10 of a compound of Sb, Te, Hg or Tl can be too wide as well as too narrow.", "With spin–orbit coupling a gap in r²SCAN+rVV10 is usually too narrow, so it needn't be nearer the real one than the gap without."], "caution": "Some of these results are doubtful; see the notes after them.", "values": {"electronic_permittivity": 9.3, "refractive_index": 3.05, "principal_refractive_indices": [3.019, 3.059, 3.071], "birefringence": 0.052, "reflectance_below_the_gap": 0.256, "electronic_polarisability_Å3_per_formula_unit": 31.4, "electronic_permittivity_tensor": [[9.36, 0, 0], [0, 9.43, 0], [0, 0, 9.11]], "born_charges_e": [{"site": "Hg", "mean": 2.61, "tensor": [[2.59, -0.1, 0.16], [0.18, 2.6, -0.14], [-0.21, 0.16, 2.64]]}, {"site": "Be", "mean": 1.47, "tensor": [[1.5, 0, 0], [0, 1.31, -0.18], [0, 0.27, 1.59]]}, {"site": "Te1", "mean": -2.17, "tensor": [[-1.87, 0, 0], [0, -2.16, 0.1], [0, -0.14, -2.47]]}, {"site": "Te2", "mean": -2.26, "tensor": [[-2.4, 0.18, 0.01], [0.1, -2.18, -0.08], [0.09, -0.02, -2.2]]}]}, "structure": {"cell": {"a": 13.102, "b": 7.596, "c": 7.195}, "sites": [["Hg", "8b", 0.1584, 0.1696, 0], ["Be", "4a", 0, 0.3459, 0.494], ["Te", "4a", 0, 0.3686, 0.8377], ["Te", "8b", 0.1506, 0.1866, 0.391]], "relaxed_in": "r²SCAN+rVV10", "starting_structure": "a calculated one from the Open Quantum Materials Database"}, "ground_state": {"method": "r²SCAN+rVV10", "program": "dft", "energy_above_hull_meV_per_atom": 13, "magnetic_order": "none"}, "notes_on_the_results": {"notes": ["The DFT code puts the error of ε∞ from its k-points at 0.32, or 3.4% of its mean, which is within the 5% that we allow.", "Where the gap without exact exchange is narrow or closed, as it is here, HSE06's electronic permittivity can be far off."]}, "run_times": {"this_property": ["HSE06 single point (12 atoms, 3×3×3 k-mesh): 39 s on 16 vCPUs (AMD EPYC).", "HSE06 DFPT permittivity and Born charges with their ground state (12 atoms, 3×3×3 k-mesh, 8×8×8 k-mesh for the field's response in a reduced basis, 2×2×2 k-mesh for the exact exchange in that response): 33 min on 32 vCPUs (AMD EPYC).", "Together these used 18 vCPU-hours."]}}